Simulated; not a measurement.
{"formula": "MgNiIr", "space_group": "Imma", "property": "surface energy and work function", "of": {"face": "(1 0 1)", "termination": "half a plane of Ni, with Mg at 0.50 Å beneath it as cut"}, "method": {"name": "r²SCAN on a slab", "program": "dft", "known_error": "In our r²SCAN tests on four faces of Fe and Ni, work functions were 0.25 to 1.0 eV too low, and Fe's mean surface energy matched measurement; other magnets' are untested."}, "notes": ["The slab was started in the crystal's magnetic order, and no other was tried at the face.", "The surface stress is rough: in our test on one face of a metal, it went from 0.8 to 1.9 N/m with the mesh and the thickness.", "The cut leaves half of one plane on each side, and a face that ends in a whole plane can have very different values.", "The cut breaks 22.9 Mg–Ni (2.92 to 2.96 Å), 18.3 Mg–Ir (2.86 Å), 13.7 Mg–Mg (2.97 to 3.12 Å), 9.2 Ni–Ir (2.49 Å) and 4.6 Ni–Ni (2.40 Å) bonds per nm², for the two new faces together.", "The slab is bare and stoichiometric. A learned potential (PET-OMat) chose its cut and starting positions, from which r²SCAN relaxed it. A reconstruction may have been missed, and no other thickness was tried.", "The values leave out spin–orbit coupling."], "caution": "The crystal's structure or ground state is in some doubt; see the notes after the results.", "structure": {"cell": {"a": 4.794, "b": 5.112, "c": 7.076}, "sites": [["Mg", "4e", 0, 0.25, 0.6261], ["Ni", "4c", 0.25, 0.25, 0.25], ["Ir", "4a", 0, 0, 0]], "relaxed_in": "r²SCAN", "starting_structure": "a calculated one from the Alexandria database", "slab": {"atoms": 36, "thickness_A": 11.9, "surface_cell": {"a": 4.98, "b": 8.78, "gamma": 91.7}}}, "values": {"surface_energy_J_per_m2": 1.8, "work_function_eV": 3.28, "tensile_surface_stress_averaged_over_directions_N_per_m": 1.8, "outer_atoms_move_out_from_slab_middle_A": {"Ni": -0.04}}, "ground_state": {"method": "r²SCAN", "program": "dft", "energy_above_hull_meV_per_atom": 15, "magnetic_order": "ferromagnetic", "kind_of_order_is_decided_in_this_method": false}, "notes_on_the_results": {"notes": ["Another cut of this face gives 1.8 J/m², as the mean of its two sides.", "The remaining notes are on the crystal's structure and ground state.", "The magnetic order is undecided, since the lowest states are too close to rank with confidence. DFT often gives a metal weak moments that the real one lacks, so this one's may not be real."]}, "run_times": {"this_property": ["The learned potential PET-OMat, first guess at the structure, which DFT may not use (6 atoms): 10 s on 4 vCPUs (AMD EPYC).", "The learned potential PET-OMat, screening and relaxations of candidate slabs, 3 runs (at most 96 atoms): from 40 s (1 face) to 4.4 min (12 faces) on 16 vCPUs (AMD EPYC), summing to 5.8 min.", "r²SCAN relaxation in a fixed cell, 6 runs (spin-polarised, cell with vacuum): from 52 s (18 atoms, 64 k-points, 4 steps) to 16 min (36 atoms, 40 k-points, 5 steps) on 16 vCPUs, summing to 27 min.", "r²SCAN single point, 14 runs (spin-polarised): from 55 s (6 atoms, 2,508 k-points) to 6.0 min (36 atoms, 84 k-points, cell with vacuum) on 16 vCPUs, summing to 28 min.", "r²SCAN single point, 4 runs (spin-polarised): from 86 s (6 atoms, 2,057 k-points) to 6.3 min (12 atoms, 1,309 k-points) on 4 vCPUs, summing to 14 min.", "Together these used 17 vCPU-hours.", "These runs were for 6 cuts of its faces together."]}}